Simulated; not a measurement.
{"formula": "HfZrPt", "space_group": "P4/mmm", "property": "relaxed structure and formation energy", "method": {"name": "r²SCAN", "program": "our DFT code", "known_error": "On alloys and other crystals with few anions or none in our tests, it missed measured formation enthalpies by 0.05 eV per atom and volumes by 1.5% on average. Its competing phases and elements may have used any of our builds. Put on one zero, their energies agreed within 0.13 meV per atom in nine of ten, but about one magnetic run in fifty ended in another state."}, "notes": ["A learned potential took the relaxation's first steps, and DFT finished it. No distortion of lower symmetry was looked for, except any that an order of spins or orbitals brings, so the crystal may be unstable against one.", "The values with spin–orbit coupling rest on a further run, with no atom moved. All the others leave it out. In our tests on six compounds, our DFT code and VASP differed by 0.01 eV per atom on average in the coupling's effect on the formation energy.", "The hull is built from a list of measured and predicted phases of these elements, in the same method. Most of those were relaxed by a learned potential and then loosely by DFT, which in a few left the potential's cell as it was.", "In our tests the cohesive energies of 22 transition metals missed by 0.4 eV per atom on average, and a compound carries its elements' errors in proportion.", "The states at the Fermi level are averaged over about 0.1 eV.", "A label such as Pt1 counts that element's sites, in the structure's order.", "The formation energy is relative to hcp Hf, ω-Zr (lower in r²SCAN than its usual form) and fcc Pt."], "structure": {"cell": {"a": 3.341, "c": 10.529}, "sites": [["Hf", "2g", 0, 0, 0.3455], ["Zr", "2h", 0.5, 0.5, 0.1584], ["Pt", "1a", 0, 0, 0], ["Pt", "1d", 0.5, 0.5, 0.5]], "relaxed_in": "r²SCAN", "before_relaxation": {"source": "a calculated one from the Open Quantum Materials Database", "space_group": "P4/mmm", "cell": {"a": 3.34, "c": 10.62}, "sites": [["Hf", "2g", 0, 0, 0.3459], ["Zr", "2h", 0.5, 0.5, 0.1587], ["Pt", "1a", 0, 0, 0], ["Pt", "1d", 0.5, 0.5, 0.5]]}}, "values": {"formation_energy_eV_per_atom": -0.791, "energy_above_hull_meV_per_atom": 50, "cohesive_energy_eV_per_atom": 6.7, "band_gap_eV": 0.0, "states_at_fermi_level_per_eV_per_atom": 0.46, "unenhanced_sommerfeld_coefficient_mJ_per_K2_per_mol_of_atoms": 1.08, "density_g_per_cm3": 13.14, "volume_Å3_per_atom": 19.58, "magnetic_order": "none", "formation_energy_with_spin_orbit_eV_per_atom": -0.78, "band_gap_with_spin_orbit_eV": 0.0, "states_at_fermi_level_with_spin_orbit_per_eV_per_atom": 0.47, "dimensions_of_bonding": 3, "is_polar": false, "nearest_neighbours_Å": {"Hf–Pt": 2.87, "Zr–Pt": 2.89}, "neighbours": {"Hf": "4 Pt at 2.87 Å, 4 Zr at 3.08 Å and 5 Hf (1 at 3.25 and 4 at 3.34 Å)", "Zr": "4 Pt at 2.89 Å, 4 Hf at 3.08 Å and 5 Zr at 3.34 Å", "Pt1": "8 Zr at 2.89 Å and 4 Pt at 3.34 Å", "Pt2": "8 Hf at 2.87 Å and 4 Pt at 3.34 Å"}, "lowest_mixture_of_other_formulas": [{"formula": "Hf2Pt", "space_group": "Fd-3m", "share_of_atoms": 0.5, "formation_energy_eV_per_atom": -0.846, "structure_is_by_analogy": true}, {"formula": "Zr2Pt", "space_group": "I4/mcm", "share_of_atoms": 0.5, "formation_energy_eV_per_atom": -0.825, "structure_is_by_analogy": true}], "energy_above_that_mixture_meV_per_atom": 44}, "notes_on_the_results": {"notes": ["The crystal lies 50 meV per atom above another structure of this formula, one built by analogy with a form of HfZrP, in space group Pnma. That structure has a formation energy of −0.842 eV per atom and 20.6 Å³ per atom, and is listed with 12 atoms in its primitive cell. On its own mesh of k-points, that structure's gap is zero in r²SCAN.", "No lower state came from starting with parallel or opposed spins."]}, "run_times": {"relaxation_and_ground_state": ["The learned potential PET-MAD, first guess at the structure, which DFT may not use (6 atoms): 13 s on 4 vCPUs (Intel Xeon).", "Our DFT code, r²SCAN single point, 11 runs: from 6 s (6 atoms, 256 k-points, light settings) to 26 s (12 atoms, 128 k-points, spin-polarised, light settings) on 4 vCPUs, summing to 2.9 min.", "Our DFT code, r²SCAN relaxation (6 atoms, 324 k-points, 6 steps): 24 s on 4 vCPUs (AMD EPYC).", "Our DFT code, r²SCAN relaxation (6 atoms, 726 k-points, 5 steps): 12 s on 16 vCPUs (Intel Xeon).", "Our DFT code, r²SCAN single point with band energies (6 atoms, 392 k-points, bands at 196 k-points): 16 s on 4 vCPUs (AMD EPYC).", "Our DFT code, r²SCAN single point with density of states (6 atoms, 144 k-points, 1,152-point k-mesh for the density of states): 14 s on 4 vCPUs (AMD EPYC).", "Our DFT code, r²SCAN+SOC single point with density of states (6 atoms, 144 k-points, 1,152-point k-mesh for the density of states): 13 s on 16 vCPUs (Intel Xeon).", "Together these used 23 vCPU-minutes."]}}